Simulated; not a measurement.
{"formula": "Sr2GeSe2S2", "space_group": "Ama2", "property": "Raman spectrum", "method": {"name": "harmonic modes at Γ, from force constants by displacements in r²SCAN+rVV10, and Born charges and Raman tensors by perturbation theory in r²SCAN, with Placzek's formula for a powder's areas at 532 nm and 300 K, off resonance", "program": "The DFT code, with our own scripts for the modes, their symmetries and their areas", "known_error": "In our tests on 40 insulators, half of 110 measured Raman lines were met within 1.4%, and nine in ten within 7%; the line of largest area was the one that is measured strongest in 8 of 10 crystals (whose spectra we took from memory), and no efficiency was set against a measured one."}, "notes": ["Strongest means of largest area. Widths aren't calculated, and a narrow line may stand taller.", "Only a few kinds of bond are examined in naming a mode's motion, so it may also stretch others.", "Stability away from Γ wasn't calculated.", "The remaining notes are on the crystal's structure and ground state.", "The gap in r²SCAN+rVV10 is typically 20 to 30% too narrow, by our tests."], "caution": "Some of these results are doubtful; see the notes after them.", "values": {"lines_allowed_by_symmetry": 39, "strongest_line_cm-1": 247, "strongest_line_percent_of_area": 27, "strongest_line_efficiency_1e-9_per_cm_per_sr": 910, "total_efficiency_1e-9_per_cm_per_sr": 3400, "lines": [{"frequency_cm-1": 55, "symmetry": "B1", "area_percent_of_strongest": "<1", "kinetic_energy_and_motion": "Sr 48%, Se 44%"}, {"frequency_cm-1": 59, "symmetry": "A2", "area_percent_of_strongest": "<1", "kinetic_energy_and_motion": "Sr 74%, Se 21%"}, {"frequency_cm-1": 64, "symmetry": "A1", "area_percent_of_strongest": 15, "kinetic_energy_and_motion": "Se 46%, Sr 20%, Ge 19%; shifts GeSe₂S₂ groups"}, {"frequency_cm-1": 67, "symmetry": "A2", "area_percent_of_strongest": 5, "kinetic_energy_and_motion": "Sr 56%, Se 42%"}, {"frequency_cm-1": 72, "symmetry": "B2", "area_percent_of_strongest": "<1", "kinetic_energy_and_motion": "Sr 32%, Se 29%, Ge 23%; shifts GeSe₂S₂ groups"}, {"frequency_cm-1": 79, "symmetry": "A1", "area_percent_of_strongest": 3, "kinetic_energy_and_motion": "Sr 68%, Se 19%"}, {"frequency_cm-1": 82, "symmetry": "B2", "area_percent_of_strongest": 1, "kinetic_energy_and_motion": "Sr 63%, Se 24%"}, {"frequency_cm-1": 84, "symmetry": "B1", "area_percent_of_strongest": "<1", "kinetic_energy_and_motion": "Sr 60%, Se 35%"}, {"frequency_cm-1": 89, "symmetry": "A2", "area_percent_of_strongest": "<1", "kinetic_energy_and_motion": "Se 60%, Ge 32%; shifts GeSe₂S₂ groups"}, {"frequency_cm-1": 91, "symmetry": "A1", "area_percent_of_strongest": 3, "kinetic_energy_and_motion": "Sr 68%, Se 18%"}, {"frequency_cm-1": 109, "symmetry": "B1", "area_percent_of_strongest": 2, "kinetic_energy_and_motion": "Se 56%, Sr 37%"}, {"frequency_cm-1": 110, "symmetry": "A2", "area_percent_of_strongest": "<1", "kinetic_energy_and_motion": "Se 55%, Sr 42%"}, {"frequency_cm-1": 110, "symmetry": "B2", "area_percent_of_strongest": 2, "kinetic_energy_and_motion": "Sr 76%"}, {"frequency_cm-1": 114, "symmetry": "B1", "area_percent_of_strongest": 4, "kinetic_energy_and_motion": "Sr 62%, Se 22%"}, {"frequency_cm-1": 120, "symmetry": "A2", "area_percent_of_strongest": 3, "kinetic_energy_and_motion": "Se 72%; turns GeSe₂S₂ groups"}, {"frequency_cm-1": 121, "symmetry": "B2", "area_percent_of_strongest": 3, "kinetic_energy_and_motion": "Se 49%, Sr 41%"}, {"frequency_cm-1": 129, "symmetry": "A1", "area_percent_of_strongest": 7, "kinetic_energy_and_motion": "Sr 60%, Se 20%"}, {"frequency_cm-1": 133, "symmetry": "B1", "area_percent_of_strongest": 10, "kinetic_energy_and_motion": "Se 60%, Sr 33%"}, {"frequency_cm-1": 143, "symmetry": "B2", "area_percent_of_strongest": 11, "kinetic_energy_and_motion": "Ge 34%, Sr 26%, Se 24%"}, {"frequency_cm-1": 145, "symmetry": "A1", "area_percent_of_strongest": 10, "kinetic_energy_and_motion": "Se 73%; bends GeSe₂S₂ groups"}, {"frequency_cm-1": 146, "symmetry": "B2", "area_percent_of_strongest": 2, "kinetic_energy_and_motion": "Sr 55%, Se 33%"}, {"frequency_cm-1": 151, "symmetry": "A1", "area_percent_of_strongest": 3, "kinetic_energy_and_motion": "Ge 33%, Se 25%, S 23%"}, {"frequency_cm-1": 152, "symmetry": "B2", "area_percent_of_strongest": 2, "kinetic_energy_and_motion": "Sr 48%, Se 44%"}, {"frequency_cm-1": 187, "symmetry": "B1", "area_percent_of_strongest": 9, "kinetic_energy_and_motion": "S 90%; bends GeSe₂S₂ groups"}, {"frequency_cm-1": 189, "symmetry": "B2", "area_percent_of_strongest": 14, "kinetic_energy_and_motion": "S 76%; bends GeSe₂S₂ groups"}, {"frequency_cm-1": 190, "symmetry": "A1", "area_percent_of_strongest": 24, "kinetic_energy_and_motion": "S 77%; bends GeSe₂S₂ groups"}, {"frequency_cm-1": 193, "symmetry": "A2", "area_percent_of_strongest": "<1", "kinetic_energy_and_motion": "S 84%; bends GeSe₂S₂ groups"}, {"frequency_cm-1": 230, "symmetry": "A2", "area_percent_of_strongest": 2, "kinetic_energy_and_motion": "S 86%; bends GeSe₂S₂ groups"}, {"frequency_cm-1": 239, "symmetry": "B1", "area_percent_of_strongest": 13, "kinetic_energy_and_motion": "S 74%, Sr 20%; bends GeSe₂S₂ groups"}, {"frequency_cm-1": 247, "symmetry": "A1", "area_percent_of_strongest": 100, "kinetic_energy_and_motion": "Se 55%, Ge 28%, S 15%; stretches Ge–Se symmetrically"}, {"frequency_cm-1": 247, "symmetry": "B2", "area_percent_of_strongest": 24, "kinetic_energy_and_motion": "Se 43%, S 32%, Ge 18%; stretches Ge–Se symmetrically"}, {"frequency_cm-1": 267, "symmetry": "A1", "area_percent_of_strongest": 6, "kinetic_energy_and_motion": "S 83%; bends GeSe₂S₂ groups"}, {"frequency_cm-1": 279, "symmetry": "B2", "area_percent_of_strongest": 4, "kinetic_energy_and_motion": "S 69%, Ge 15%; bends GeSe₂S₂ groups"}, {"frequency_cm-1": 279, "symmetry": "B1", "area_percent_of_strongest": 7, "kinetic_energy_and_motion": "Ge 57%, Se 42%; stretches Ge–Se antisymmetrically"}, {"frequency_cm-1": 300, "symmetry": "A2", "area_percent_of_strongest": "<1", "kinetic_energy_and_motion": "Ge 57%, Se 30%; stretches Ge–Se antisymmetrically"}, {"frequency_cm-1": 365, "symmetry": "A1", "area_percent_of_strongest": 23, "kinetic_energy_and_motion": "S 72%, Ge 28%; stretches Ge–S"}, {"frequency_cm-1": 366, "symmetry": "B2", "area_percent_of_strongest": 8, "kinetic_energy_and_motion": "S 72%, Ge 27%; stretches Ge–S"}, {"frequency_cm-1": 371, "symmetry": "B2", "area_percent_of_strongest": 18, "kinetic_energy_and_motion": "S 70%, Ge 30%; stretches Ge–S antisymmetrically"}, {"frequency_cm-1": 373, "symmetry": "A1", "area_percent_of_strongest": 30, "kinetic_energy_and_motion": "S 73%, Ge 27%; stretches Ge–S"}], "optical_modes_by_where_symmetry_allows_them": {"Raman": "8A2", "Raman and infrared": "11A1 + 8B1 + 12B2"}, "mean_electronic_permittivity": 5.16}, "structure": {"cell": {"a": 10.034, "b": 10.278, "c": 7.245}, "sites": [["Sr", "4a", 0, 0, 0], ["Sr", "4b", 0.25, 0.1815, 0.4553], ["Ge", "4b", 0.25, 0.2818, 0.9604], ["Se", "8c", 0.0583, 0.2917, 0.1479], ["S", "4b", 0.25, 0.0867, 0.8275], ["S", "4b", 0.25, 0.4295, 0.7341]], "relaxed_in": "r²SCAN+rVV10", "starting_structure": "a calculated one, made by putting other elements into a structure from the Materials Project or the Crystallography Open Database and relaxing it with the learned potential PET-OMat"}, "ground_state": {"method": "r²SCAN+rVV10", "program": "dft", "energy_above_hull_meV_per_atom": 0, "magnetic_order": "none"}, "notes_on_the_results": {"notes": ["A spectrum might not resolve the strongest and the line at 247.5 cm⁻¹. As one line, they would have an efficiency of 1135 × 10⁻⁹ per cm and steradian, but only vibrations that symmetry makes equal count as one line here.", "In the vibration at 247 cm⁻¹, with the largest move of an atom taken as 0.1 Å, the first-order changes of length include 0.00 to +0.02 Å for Ge–S (2.22 to 2.23 Å long), +0.15 Å for Ge–Se (2.36 Å long), −0.07 to +0.03 Å for Sr–S (2.87 to 3.25 Å long, and changing most at 2.87) and −0.06 to +0.03 Å for Sr–Se (3.15 to 3.40 Å long, and changing most at 3.38).", "For the three strongest lines, the sites with at least 15% of the kinetic energy are: Se (55%) and Ge (28%) in the A1 line at 247 cm⁻¹; S2 (71%) and Ge (27%) in the A1 line at 373 cm⁻¹; Se (43%), S1 (25%) and Ge (18%) in the B2 line at 247 cm⁻¹. An element's sites are numbered in the structure's order.", "With a least direct gap of only 2.59 eV in r²SCAN+rVV10, the Raman strengths are rough, and in our test a gap of 1.2 eV gave ZnO the wrong strongest line. They grow fast as a gap narrows, so any error in the gap shows in them, and a laser of 2.33 eV that is near the real gap, or above it, gives other strengths, by resonance.", "Polar modes are given at their transverse frequencies, with only the Raman area that is scattered within about 15 cm⁻¹ of those. Their longitudinal and oblique waves scatter at other frequencies, up to 392 cm⁻¹, and are left out of the lines, the total and the shares."]}, "run_times": {"this_property": ["r²SCAN+rVV10 finite-difference Γ-point phonons with their ground state (14 atoms, 48 k-points): 2.4 min on 16 vCPUs (AMD EPYC).", "r²SCAN DFPT permittivity and Born charges with their ground state (14 atoms, 48 k-points, further k-points of its own for the field's response): 27 s on 16 vCPUs (AMD EPYC).", "r²SCAN DFPT Raman tensors and χ⁽²⁾ with their ground state (14 atoms, 48 k-points, further k-points of its own for the field's response): 3.3 min on 16 vCPUs (AMD EPYC).", "Together these used 99 vCPU-minutes."]}}